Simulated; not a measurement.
{"formula": "Sc4CoRh2Zn", "space_group": "R-3m", "property": "altermagnetism and spin splitting", "method": {"name": "r²SCAN", "program": "dft", "known_error": "Its classing of a given order agreed with a second analysis for all 137 antiferromagnets in our tests, so it is as sure as the calculated order and structure."}, "notes": ["The remaining notes are on the crystal's structure and ground state.", "r²SCAN puts the magnetic metals Cr, Fe and Co too low in energy beside many of their compounds, so one that has been made can seem unstable, most of all where that element is among its competing phases.", "r²SCAN can give a metal moments that are too large, or that the real one lacks, and can choose the wrong order."], "values": {"is_altermagnet": false, "largest_spin_moment_within_a_sphere_μB": 1.37}, "structure": {"cell": {"a": 4.559, "c": 22.402}, "sites": [["Sc", "6c", 0, 0, 0.1213], ["Sc", "6c", 0, 0, 0.3721], ["Co", "3a", 0, 0, 0], ["Rh", "6c", 0, 0, 0.2496], ["Zn", "3b", 0, 0, 0.5]], "relaxed_in": "r²SCAN", "starting_structure": "a calculated one from the Alexandria database"}, "ground_state": {"method": "r²SCAN", "program": "dft", "energy_above_hull_meV_per_atom": 43, "magnetic_order": "antiferromagnetic"}, "notes_on_the_results": {"notes": ["In the calculated order, spins are opposed in 2/3 of the Co–Co pairs at 4.56 Å. The real crystal's pattern can be another.", "It isn't an altermagnet, since a translation takes one spin's atoms to the other's, which makes the two spins' bands the same at every k-point. None of the orders that were searched is one."]}}